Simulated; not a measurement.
{"film": "amorphous In–Ga oxide (In:Ga = 2:1)", "defect": "one H in an oxygen vacancy", "method": "Plane-wave PAW DFT in VASP 6.6.1, with the potentials In_d, Ga_d_GW, Zn, O and H, at 450 eV, in a periodic amorphous cell of about 72 metal atoms, made self-consistent at the one k-point (¼, ¼, ¼). Each run begins with a rough one in PBEsol, which in a charged cell gives a BRMIX warning, as it starts from neutral atoms. Every run is a single point at a structure that r²SCAN relaxed in our DFT code, in a cell that a learned potential had quenched. A defect's structure is a minimum from a search about one site. It needn't be the lowest there, nor its charge the stable one. The cell has one defect for about 100 O, and a uniform background cancels any charge. Its O are matched to the perfect film's by the least movement, which also names any vacant site, and a distance from the defect is from the nearest of that site and its H. r²SCAN and LAK are meta-GGAs, and HSE06 is a screened hybrid. A shift is a core electron's binding energy, as XPS sees it, less its element's mean in the perfect cell. An initial-state shift has no hole, and is that of the depth of r²SCAN's 1s level, for the metals too. A shift with the hole comes from the cost in total energy of taking an electron from one atom's O 1s, In 3d, Ga 2p or Zn 2p shell and out of the cell, while the valence electrons relax, without spin, and the atoms and the other core electrons are held. That cost less the 1s level's depth is set against its mean over eight O, or two atoms of that metal, drawn at random from the perfect cell, and the difference is added to the initial-state shift. A defect's cell is aligned with the perfect one on the levels of the half of the atoms that lie furthest from the defect. The atoms described are any hydroxyl's O, the nearest metal to any H on metal and, where electrons are trapped, the nearby metal or pair of metals whose spheres gain most s electrons in r²SCAN. Beside an H, those must also match the metals that hold the electrons in our DFT code. If that leaves no O or no metal, the most changed one is added, which is that within 4 Å whose 1s level the defect moves most, up or down. In, Ga and Zn count as bonded to O within 2.65, 2.35 and 2.5 Å, and to H within 2.45, 2.2 and 2.25, and H to O within 1.3.", "film's_making": "The film is modelled by 8 cubic, periodic and stoichiometric cells of 180 atoms, with no surface and no hydrogen of their own. A learned potential cooled each from a melt, at 10 K/ps from 1,900 to 700 K, at no pressure. r²SCAN relaxed the cells to zero pressure, though a cube keeps a shear stress of about 1 GPa, and aged them: it put a vacancy (neutral, and +2) or a proton at each O, or a hydride beside each metal atom, relaxed, undid that and relaxed again, and kept any form that was over 0.04 eV lower with no O–O or metal–metal bond. A wider search can still find lower ones. A sputtered or ALD film isn't made so, and its structure may differ.", "known_errors": "An initial-state shift can have the wrong sign beside a defect: in our first 450 or so defects, r²SCAN's hole added 0.4 to 1.0 eV at a hydroxyl, and took 0.3 to 1.0 eV from a metal with trapped electrons, 0.2 ± 0.1 from a hydride's metal and 0.1 ± 0.2 from an O beside a vacancy. Beside a charged defect that was alone, with no free carriers, the shifts would be roughly 0.2 eV higher for each positive charge and lower for each negative one, which can be 100% of them, and that isn't added. The few drawn atoms leave the zero of the shifts with a hole unsure by about 0.04 eV, or 8% of a shift of 0.5 eV. In five defects' cells, a cutoff of 600 eV or four k-points moved r²SCAN's shifts by at most 0.01 eV, or 2% of their mean size. Between gases, such shifts were within about 5% of those of PySCF with all electrons, though each metal had only two or three gases. No larger cell was tried, and no second code has repeated a film.", "lab_check": "Against hydroxyls' measured O 1s shifts in eight crystalline hydroxides and oxyhydroxides, r²SCAN's were 14% (0.16 eV) off on average, mostly too small, which passes our bar of 25%. LAK's and HSE06's were 12% off. In amorphous InGaZnO₄, ZnGa₂O₄ and ZnAl₂O₄, seven separations of O 1s from a metal's line, less the same in that metal's own oxide, were 92% (0.23 eV) off in r²SCAN, which misses that bar, though the sources themselves scatter by 0.1 to 0.3 eV. The shifts of metal–metal bonds in GaSe and InSe had the right sign and were 33% too small, but are too few for a test. No shift at a vacancy or a hydride was checked.", "series": "XPS shifts: single H atoms in oxygen vacancies in amorphous In–Ga oxide (In:Ga = 2:1)", "cell": {"name": "cell 4, site 80", "atoms_with_no_defect": "In48 Ga24 O108", "side_Å": 13.19, "film's_density_g/cm³": 6.44}, "charge": "+1", "hydrogen_is": "H on metal", "metals_about_the_vacant_site_in_the_perfect_film": "In2Ga", "atoms_within_4_Å_of_the_defect_or_described_below,_by_their_numbers_in_this_cell,_xyz_in_Å": "the vacant site: -0.19 -0.13 0.04; H 179: 0.00 0.00 0.00; Ga 65: -0.04 1.50 -0.87; In 17: 1.57 -1.06 0.79; In 33: -1.91 0.10 1.35; O 101: -1.72 1.95 -0.09; O 112: 2.65 -0.02 -0.77; O 143: -2.74 -1.19 0.03; O 160: 1.14 2.54 0.16; O 83: 0.47 -2.84 0.63; O 107: 2.12 0.75 1.95; O 129: 0.14 1.37 -2.65; O 121: -0.83 1.03 2.85; O 78: -1.67 -1.79 2.47; In 14: -1.89 -2.99 0.68; In 18: 0.79 2.30 2.58; In 7: 3.19 1.73 0.21; O 165: -2.68 0.34 -2.67; O 81: 1.33 -2.89 -2.09; In 23: -3.08 -1.65 -1.94", "atoms": [{"line": "O 1s of atom 101", "is": "the most changed O within 4 Å", "neighbours_(and_how_many_O_each_metal_has)": "Ga at 1.90 Å (3 O), In at 2.19 Å (6 O), In at 2.30 Å (6 O), In at 2.34 Å (5 O)", "from_the_defect_Å": 2.59, "in_the_perfect_film": "Ga at 1.92 Å (4 O), In at 2.15 Å (6 O), In at 2.21 Å (6 O), In at 2.46 Å (6 O)", "moved_from_there_Å": 0.11, "initial-state_shift_in_r²SCAN_eV": 0.73, "of_which_the_change_from_the_perfect_film_eV": 0.38, "shift_with_the_hole_eV": {"r²SCAN": 0.59, "LAK": 0.61, "HSE06": 0.59}}, {"line": "Ga 2p of atom 65", "is": "the nearest metal to an H on metal", "neighbours": "O at 1.80, 1.88 and 1.90 Å; H at 1.73 Å; nearest metal In at 3.21 Å", "from_the_defect_Å": 1.73, "in_the_perfect_film": "O at 1.82, 1.85, 1.91 and 1.92 Å; nearest metal In at 3.16 Å", "moved_from_there_Å": 0.06, "initial-state_shift_in_r²SCAN_eV": 0.69, "of_which_the_change_from_the_perfect_film_eV": 0.67, "shift_with_the_hole_eV": {"r²SCAN": 0.52, "LAK": 0.48, "HSE06": 0.54}}], "other_atoms_within_4_Å": {"columns": "the atom (and its neighbours), its distance from the defect in Å, its initial-state shift in r²SCAN, and the change in that from the perfect film, in eV", "rows": ["In 17 (5 O and 1 H, was 6 O) 2.06 0.65 0.57", "In 33 (5 O and 1 H, was 6 O) 2.17 0.10 0.47", "O 112 (In3) 2.76 -0.11 0.16", "O 143 (In3) 2.76 -0.03 0.21", "O 160 (In3Ga) 2.79 0.68 0.18", "O 83 (In3Ga) 2.85 0.24 0.28", "O 107 (In3Ga) 2.97 0.74 0.17", "O 129 (In2Ga) 2.99 -0.07 0.19", "O 121 (In3) 3.11 -0.19 0.21", "O 78 (In2Ga) 3.30 -0.06 0.09", "In 14 (6 O) 3.38 -0.23 -0.03", "In 18 (5 O) 3.54 0.63 0.06", "In 7 (5 O) 3.63 0.15 0.06", "O 165 (In4) 3.71 0.02 0.00", "O 81 (In2Ga) 3.80 -0.43 0.02", "In 23 (5 O) 3.82 0.07 0.06"]}, "initial-state_shifts_in_r²SCAN_of_the_cell's_107_O": {"mean_change_from_the_perfect_film_of_the_11_within_4_Å_eV": 0.17, "greatest_eV": {"here": 0.74, "at_the_same_sites_in_the_perfect_film": 0.6}, "number_over_+0.8_eV": {"here": 0, "at_the_same_sites_in_the_perfect_film": 0}}, "rough_addition_to_the_shifts_beside_the_defect_if_it_were_alone,_with_no_background_or_free_carriers,_as_a_point_charge_in_the_film's_calculated_static_permittivity_eV": 0.17, "mean_seconds_for_one_hole_on_16_vCPUs,_with_the_last_two_starting_from_r²SCAN's_orbitals": {"the start in PBEsol": 349, "r²SCAN": 533, "LAK": 804, "HSE06": 3147}, "run_times": ["r²SCAN ground state, with core levels and field gradients, in VASP, 2 runs (180 atoms): 670 to 1,107 s each on 16 vCPUs (AMD EPYC, Intel Xeon).", "single points with a core hole in r²SCAN, then LAK, then HSE06, in VASP, 2 runs (180 atoms): 3,877 to 5,792 s each on 16 vCPUs (AMD EPYC, Intel Xeon).", "LAK ground state, with core levels and field gradients, in VASP (180 atoms): 675 s on 16 vCPUs (Intel Xeon).", "HSE06 ground state, with core levels and field gradients, in VASP (180 atoms): 2,631 s on 16 vCPUs (AMD EPYC)."]}